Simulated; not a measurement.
{"formula": "CaIn3Sn2", "space_group": "Cmmm", "property": "orbital make-up of the electronic states", "method": {"name": "r²SCAN, with Löwdin's projections of the states", "program": "our DFT code", "known_error": "In our tests on 61 crystals, our DFT code and VASP agreed within 0.05 eV on a centre and 1 point on a share nine times in ten, but another choice of orbitals often changes a share by 10 to 60% of itself, and typically moves a centre by 0.1 eV, or by 0.3 for an early metal's d and 0.7 for a metal's p."}, "notes": ["Our DFT code projects the states on free atoms' orbitals, made orthogonal by Löwdin's method, and our own script averages over energy, so counts and shares are approximate.", "A shell's centre is the mean energy of the middle 80% of its filled states, over all its element's atoms, and its marks are the means around their 10% and 90% points. Its count includes its share of the bonds, so a formally empty shell has one too.", "Energies are from the Fermi level, and states are counted down to −17 eV. A shell may have gaps between its marks, so its centre is a mean and needn't be a level. Weight in a distant band can pull a mark far out, and the centre too.", "Densities of states are of both spins, and are converged to about 5%, except beside narrow peaks and in dips. Those at the Fermi level are averaged over about 0.1 eV, so beside a steep edge they take in its tail.", "The rest of the states lies in shells that aren't named, such as most elements' outer s, or in no orbital, as between the atoms. Most metals' empty p shells aren't projected on, so their neighbours' counts and shares take in part of that weight.", "The empty d shell of Ca is projected on for the shares, and not for the counts.", "The d shell of Ca is wide enough to take in part of the neighbours' states, so its weight at the Fermi level can be too high.", "These states are calculated without spin–orbit coupling, which would split In 5p and Sn 5p.", "The remaining notes are on the crystal's structure and ground state.", "r²SCAN puts grey tin, the reference for Sn, about 0.1 eV per atom too far below white tin, the metal (against the real difference in Mehl et al., arXiv:2010.07168). So a metal's formation energy can be about 0.1 eV too high for each Sn atom, as our fit to measured intermetallics also finds, with a wide scatter. That changes its energy above the hull only where elemental Sn is a competing phase."], "values": {"filled_shells": {"In 5s": {"electrons_per_atom": 1.4, "centre_eV": -4.78, "lower_mark_eV": -8.3, "upper_mark_eV": -1.3}, "In 5p": {"electrons_per_atom": 2.0, "centre_eV": -3.22, "lower_mark_eV": -8.3, "upper_mark_eV": -0.5}, "Sn 5s": {"electrons_per_atom": 1.6, "centre_eV": -6.63, "lower_mark_eV": -9.5, "upper_mark_eV": -1.9}, "Sn 5p": {"electrons_per_atom": 2.5, "centre_eV": -2.9, "lower_mark_eV": -6.9, "upper_mark_eV": -0.5}}, "states_at_the_fermi_level_per_eV_per_atom": 0.54, "mean_states_per_eV_per_atom_in_ranges_from_the_fermi_level": {"−1.5 to 0 eV": 0.47, "−0.3 to 0 eV": 0.56, "0 to 0.3 eV": 0.49, "0 to 1.5 eV": 0.53}, "shares_at_the_fermi_level_percent": {"In 5p": 35, "Sn 5p": 29, "Ca 3d": 13, "In 5s": 11, "Sn 5s": 7, "the rest": 5}, "states_at_the_fermi_level_per_eV_per_atom_of_its_element": {"Ca 3d": 0.41, "In 5s": 0.12, "In 5p": 0.38, "Sn 5s": 0.11, "Sn 5p": 0.48}}, "structure": {"cell": {"a": 5.007, "b": 14.274, "c": 4.481}, "sites": [["Ca", "2a", 0, 0, 0], ["In", "2c", 0.5, 0, 0.5], ["In", "4j", 0, 0.173, 0.5], ["Sn", "4i", 0, 0.3355, 0]], "relaxed_in": "r²SCAN", "starting_structure": "a calculated one from the Alexandria database"}, "ground_state": {"method": "r²SCAN", "program": "our DFT code", "energy_above_hull_meV_per_atom": 129, "magnetic_order": "none"}, "notes_on_the_results": {"notes": ["Within 1.5 eV of the Fermi level the density of states, per eV and atom and averaged over about 0.1 eV, is highest (0.59) at +0.90 eV. Within 1.5 eV of the Fermi level it is lowest (0.39) at −0.90 eV."]}, "run_times": {"this_property": ["Our DFT code, r²SCAN single point with density of states, 2 runs (6 atoms, 8×8×8 k-mesh, 2,940-point k-mesh for the density of states): 19 to 21 s each on 16 vCPUs (AMD EPYC).", "Of these, the runs added for the analysis of the shells (methods run: r²SCAN) used 5.1 vCPU-minutes.", "Of these, the runs added for the analysis of the Fermi level (methods run: r²SCAN) used 5.6 vCPU-minutes.", "A calculation may also rest on runs that weren't added for it."]}}